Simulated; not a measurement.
{"series": "Loss of NHMe from Bi(NHMe)Z2 as a radical, in the gas", "what_changes": "the ligand Z, which stays", "about": "These values are gathered from the members' own records, and the series may have further members that aren't given here. A pair of members is compared in the methods that have both. The methods disagree on it if two put it in opposite orders, each by more than any stated margin, and it's otherwise too close to tell if one is within that margin. Signs are counted likewise. A percentage is null where the mean size is within the margin. Agreement between methods doesn't show that they're right.", "quantities": [{"quantity": "the reaction's enthalpy at 298 K, in kJ/mol", "methods_and_checks": ["Single points, in Gaussian bases, on PBE0-D3(BJ) structures, with shared vibrational and spin–orbit terms. CCSD(T) is in a triple-zeta basis, with MP2's correction to quadruple zeta. A member may never have been made. The check that follows covers only the members that are marked as within it. On 36 measured main-group bond enthalpies (nearly all to H, halogens or alkyls, and none of them to Ga or In), ωB97M-V is off by a mean of 10 kJ/mol (3.1%), and passes the marks that were set beforehand."], "members": [{"member": "BiH2(NHMe) (Z = H)", "ωB97M-V": 184.4, "PBE0-D3(BJ)": 180.8, "r²SCAN-D4": 170.4, "ωB97M(2)": 194.1, "CCSD(T)": 190.9}, {"member": "BiMe2(NHMe) (Z = Me)", "ωB97M-V": 201.2, "PBE0-D3(BJ)": 195.6, "r²SCAN-D4": 186.0, "ωB97M(2)": 210.9, "CCSD(T)": 207.7}, {"member": "BiCl2(NHMe) (Z = Cl)", "ωB97M-V": 204.2, "PBE0-D3(BJ)": 201.5, "r²SCAN-D4": 194.4, "ωB97M(2)": 216.4, "CCSD(T)": 213.3}, {"member": "Bi(NHMe)3 (Z = NHMe, methylamido)", "ωB97M-V": 211.8, "PBE0-D3(BJ)": 205.9, "r²SCAN-D4": 197.5, "ωB97M(2)": 221.5, "CCSD(T)": 219.7}], "agreement": {"margin": 4.0, "all methods": {"on_each_member's_sign": {"agree": 4, "disagree": 0}, "on_each_pair's_order": {"agree": 4, "disagree": 0, "too_close_to_tell": 2}}, "PBE0-D3(BJ) against ωB97M-V": {"on_each_member's_sign": {"agree": 4, "disagree": 0}, "on_each_pair's_order": {"agree": 5, "disagree": 0, "too_close_to_tell": 1}, "mean_difference": -4.45, "mean_absolute_difference_as_percent_of_the_mean_size": 2.2, "mean_absolute_difference_in_changes_between_members_as_percent_of_their_mean_size": 13.6}, "r²SCAN-D4 against ωB97M-V": {"on_each_member's_sign": {"agree": 4, "disagree": 0}, "on_each_pair's_order": {"agree": 4, "disagree": 0, "too_close_to_tell": 2}, "mean_difference": -13.3, "mean_absolute_difference_as_percent_of_the_mean_size": 6.6, "mean_absolute_difference_in_changes_between_members_as_percent_of_their_mean_size": 19.4}, "ωB97M(2) against ωB97M-V": {"on_each_member's_sign": {"agree": 4, "disagree": 0}, "on_each_pair's_order": {"agree": 5, "disagree": 0, "too_close_to_tell": 1}, "mean_difference": 10.3, "mean_absolute_difference_as_percent_of_the_mean_size": 5.2, "mean_absolute_difference_in_changes_between_members_as_percent_of_their_mean_size": 8.8}, "CCSD(T) against ωB97M-V": {"on_each_member's_sign": {"agree": 4, "disagree": 0}, "on_each_pair's_order": {"agree": 5, "disagree": 0, "too_close_to_tell": 1}, "mean_difference": 7.5, "mean_absolute_difference_as_percent_of_the_mean_size": 3.7, "mean_absolute_difference_in_changes_between_members_as_percent_of_their_mean_size": 10.8}}}, {"quantity": "the length of the bond that breaks, in Å", "methods_and_checks": ["Relaxed in PBE0-D3(BJ), in the DFT code. On 33 measured gas-phase bond lengths, PBE0-D3(BJ) is off by a mean of 0.009 Å (0.5%), and passes the marks that were set beforehand."], "members": [{"member": "BiH2(NHMe) (Z = H)", "PBE0-D3(BJ)": 2.137}, {"member": "BiMe2(NHMe) (Z = Me)", "PBE0-D3(BJ)": 2.146}, {"member": "BiCl2(NHMe) (Z = Cl)", "PBE0-D3(BJ)": 2.098}, {"member": "Bi(NHMe)3 (Z = NHMe, methylamido)", "PBE0-D3(BJ)": 2.134}]}]}